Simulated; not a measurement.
{"formula": "RuRh", "space_group": "P-3m1", "property": "Bader charges", "method": {"name": "r²SCAN, with Bader's analysis of the density", "program": "our DFT code", "known_error": "In our tests on over 100 crystals, our DFT code's and VASP's mean charges of an element differed by 0.01 e in the median, and by about 0.3 e at most, in perchlorates, where our DFT code's match a calculation with all the electrons."}, "notes": ["A Bader charge is not an oxidation state: in a salt it's usually smaller, and in an alloy it also counts how the atoms share the space.", "Our own script averages the atoms' charges, and gives any maximum of the density on a bond between two like atoms of a non-metal or metalloid to those atoms.", "Electrons between the atoms, as in an electride, count as an atom's unless the density has a maximum there."], "caution": "The crystal's structure or ground state is in some doubt; see the notes after the results.", "structure": {"cell": {"a": 2.706, "c": 8.592}, "sites": [["Ru", "2d", "1/3", "2/3", 0.1202], ["Rh", "2d", "1/3", "2/3", 0.6304]], "relaxed_in": "r²SCAN", "starting_structure": "a calculated one from the Alexandria database"}, "values": {"mean_charges_e": {"Ru": 0.09, "Rh": -0.09}, "mean_basin_volumes_Å3": {"Ru": 13.3, "Rh": 14.0}}, "ground_state": {"method": "r²SCAN", "program": "our DFT code", "energy_above_hull_meV_per_atom": 0, "magnetic_order": "none"}, "notes_on_the_results": {"notes": ["The remaining notes are on the crystal's structure and ground state.", "Learned potentials relaxed some other structures of this formula and put them higher, and DFT didn't calculate them, so one may still be lower."]}, "run_times": {"this_property": ["Our DFT code, r²SCAN single point with Bader charges (4 atoms, 4,608 k-points): 17 s on 4 vCPUs (AMD EPYC)."]}}